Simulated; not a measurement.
{"reaction": "[Ge(NEtMe)2]2 → 2 Ge(NEtMe)2", "what": "Splitting the dimer of bis(ethylmethylamido)germanium, in the gas", "ligands": {"NEtMe": "ethylmethylamido"}, "about": "Each species is calculated as one uncharged molecule in vacuum, in its lowest form found, whatever its form in a real solid, liquid or vapour. Molecules are chosen to fill series, and some have never been made.", "series": ["Splitting the dimer of M(NEtMe)2, in the gas", "Splitting the dimer of GeZ2, in the gas"], "method": {"program": "The DFT code, in Gaussian basis sets, with all electrons and scalar relativity (X2C).", "structures": "Shapes, conformers and spins were searched with the learned potential OrbMol-v2. The lowest few of each spin were then relaxed in PBE0-D3(BJ), which also gave the harmonic vibrations. That used x2c-TZVPPall on C and H, and the energies' basis on other atoms.", "energies": "Single points on those structures, each with a search for lower electronic states, in x2c-TZVPPall (quadruple zeta from K on) with added diffuse functions, and with no counterpoise correction. Open shells are unrestricted, and so is a singlet where that lowers it. Each species has the spin that is lowest in ωB97M-V, which is the main method. ωB97M(2) is a double hybrid.", "thermal_terms": "An ideal gas at 1 bar, of rigid rotors with PBE0-D3(BJ)'s unscaled harmonic vibrations. The entropy of modes under about 100 cm⁻¹ is damped by Grimme's formula. Only one conformer counts, so entropies and free energies of floppy molecules are rough. All the methods share these terms, and the spin–orbit shift.", "charges_and_bond_orders": "Intrinsic charges and spin populations come from the DFT code's own form of intrinsic atomic orbitals, and bond orders are Wiberg–Mayer indices in similar orbitals.", "spin_orbit_coupling": "Only degenerate radicals' first-order lowering is counted, from their PBE0 orbitals, or for a free atom from the DFT code's built-in PBE atom."}, "check_against_measurements": "This reaction counts as unchecked, as the check had too few cases like it. On 20 measured enthalpies of splitting dimers (halides of Li, Na, K, Al, Ga, In, Sn and Fe, and Al2Me6), ωB97M-V is off by a mean of 5 kJ/mol (3.1%), and passes the marks that were set beforehand.", "check_of_the_search": "Of 139 random reactions that were searched again, with 2.5 times the effort and other random starts, 0 of 263 species and 2 of 32 saddles came out over 4 kJ/mol lower. The largest fall in a barrier was 41 kJ/mol (13%). The reaction enthalpies moved by a mean of 0.1 kJ/mol (0.04%). That leaves out 1 whose repeat hadn't ended.", "products_less_reactants": {"enthalpy_at_298_K_kJ_per_mol": {"ωB97M-V": 77.2, "PBE0-D3(BJ)": 71.3, "r²SCAN-D4": 67.1, "ωB97M(2)": 76.9}, "agreement": "The 4 values agree on its sign. They span 10 kJ/mol, or 13% of ωB97M-V's.", "its_parts_kJ_per_mol": {"ωB97M-V electronic energy": 82.9, "spin–orbit shift": 0.0, "PBE0-D3(BJ) zero-point energy": -5.8, "heating to 298 K": 0.2}, "PBE0-D3(BJ)_entropy_at_298_K_J_per_mol_K": 206, "ωB97M-V_Gibbs_energy_at_1_bar_kJ_per_mol": {"298 K": 16, "500 K": -26, "700 K": -67}, "D3(BJ)_dispersion's_part_of_PBE0's_value_kJ_per_mol": 40.8}, "ceilings_on_the_rate": {"method": "A rough ceiling, as no path was searched: the equilibrium constant, times the rate at which the two products would rejoin if every collision of hard spheres 5 Å across did so, and at most kT/h. A barrier to rejoining, a change of spin or the need to line up makes the real rate lower, perhaps by powers of ten. It's the forward rate alone, in the high-pressure limit, so a small molecule at a reactor's pressure can be far slower, and a surface far faster. The rates aren't checked against measurements, and an error of 10 kJ/mol changes one 8-fold at 300 °C. The methods share their entropies, whose error can be tenfold too, and isn't in the spread.", "200 °C": {"log10_of_the_rate_per_s": {"ωB97M-V": 11.6, "PBE0-D3(BJ)": 12.2, "r²SCAN-D4": 12.7, "ωB97M(2)": 11.6}, "spread_across_methods_in_powers_of_ten": 1.1, "in_ωB97M-V": {"set_by": "the products' parting", "ΔH_kJ_per_mol": 74, "log10_of_the_prefactor_of_exp(−ΔH/RT)_per_s": 19.8}}, "300 °C": {"log10_of_the_rate_per_s": {"ωB97M-V": 13.0, "PBE0-D3(BJ)": 13.1, "r²SCAN-D4": 13.1, "ωB97M(2)": 13.0}, "spread_across_methods_in_powers_of_ten": 0.1, "at the cap that kT/h sets": ["PBE0-D3(BJ)", "r²SCAN-D4"], "in_ωB97M-V": {"set_by": "the products' parting", "ΔH_kJ_per_mol": 73, "log10_of_the_prefactor_of_exp(−ΔH/RT)_per_s": 19.6}}, "400 °C": "In every method it's at the cap that kT/h sets, 10^13.1 per s, so the energies don't limit it."}, "species": [{"species": "[Ge(NEtMe)2]2", "name": "bis(ethylmethylamido)germanium dimer", "formula": "C12H32Ge2N4", "spin": "singlet", "starts_relaxed": {"by the learned potential": 80, "by DFT, until clearly higher": 2}, "in_PBE0-D3(BJ)": {"bonds_to_the_centre": [{"ligand": "NEtMe", "count": 2, "binds": "bridging", "distances_Å": {"Ge–N": [2.08, 2.103]}, "sum_of_those_bonds'_orders": 1.18, "ligand's_intrinsic_charge_e": -0.17}, {"ligand": "NEtMe", "count": 2, "distances_Å": {"Ge–N": 1.861}, "bond_order": 0.96, "relaxed_force_constant_N_per_m": 293, "ligand's_intrinsic_charge_e": -0.32}], "angles_degrees": {"N–Ge–N": [80, 101, 102]}, "distance_between_the_centres_Å": 3.13, "bond_order_between_the_centres": 0.03, "centre's_charge_e": {"intrinsic": 0.49, "Bader": 1.11}, "dipole_moment_D": 0.75, "highest_filled_level_eV": -5.49, "orbital_gap_eV": 5.22, "zero_point_energy_kJ_per_mol": 1167.8, "entropy_at_298_K_J_per_mol_K": 714, "strongest_harmonic_infrared_bands_[cm⁻¹,km/mol]": [[562, 155], [1026, 223], [2968, 263], [3011, 170], [3119, 153]], "atoms_Å": "Ge 0.000 0.000 0.000; C 2.554 3.462 1.060; C 1.492 2.378 1.111; N 1.466 1.507 -0.070; C 1.196 2.299 -1.268; H 2.565 4.013 2.002; H 2.376 4.180 0.259; H 3.546 3.026 0.914; H 0.500 2.832 1.237; H 1.661 1.754 1.987; H 2.075 2.853 -1.601; H 0.385 3.012 -1.076; H 0.865 1.656 -2.083; C -1.922 0.639 3.215; C -1.443 -0.508 2.337; N -0.097 -0.354 1.824; C 0.917 -0.504 2.833; H -2.941 0.458 3.564; H -1.291 0.767 4.096; H -1.912 1.577 2.654; H -2.127 -0.606 1.487; H -1.517 -1.451 2.900; H 0.828 0.239 3.636; H 1.916 -0.390 2.409; H 0.868 -1.496 3.307; Ge 3.120 0.246 -0.018; C 0.498 -2.515 -2.304; C 1.553 -1.477 -1.962; N 1.662 -1.158 -0.531; C 1.880 -2.375 0.246; H 0.423 -2.615 -3.388; H 0.740 -3.497 -1.898; H -0.481 -2.217 -1.925; H 2.534 -1.804 -2.327; H 1.317 -0.554 -2.493; H 0.965 -2.963 0.354; H 2.639 -3.004 -0.234; H 2.237 -2.127 1.243; C 6.090 -0.769 -2.048; C 5.474 0.493 -1.460; N 4.035 0.593 -1.611; C 3.642 0.823 -2.977; H 7.172 -0.779 -1.895; H 5.909 -0.848 -3.122; H 5.669 -1.656 -1.569; H 5.713 0.534 -0.392; H 5.950 1.374 -1.917; H 3.849 -0.031 -3.636; H 2.581 1.036 -3.058; H 4.179 1.687 -3.393"}}, {"species": "Ge(NEtMe)2", "name": "bis(ethylmethylamido)germanium", "formula": "C6H16GeN2", "spin": "singlet", "spins_tried": ["singlet", "triplet"], "starts_relaxed": {"by the learned potential": 38, "by DFT, until clearly higher": 5}, "in_PBE0-D3(BJ)": {"bonds_to_the_centre": [{"ligand": "NEtMe", "count": 2, "distances_Å": {"Ge–N": 1.842}, "bond_order": 1.06, "relaxed_force_constant_N_per_m": 324, "ligand's_intrinsic_charge_e": -0.26}], "angles_degrees": {"N–Ge–N": [102]}, "centre's_charge_e": {"intrinsic": 0.52, "Bader": 1.05}, "dipole_moment_D": 1.13, "highest_filled_level_eV": -5.83, "orbital_gap_eV": 4.84, "zero_point_energy_kJ_per_mol": 581.0, "entropy_at_298_K_J_per_mol_K": 460, "strongest_harmonic_infrared_bands_[cm⁻¹,km/mol]": [[1024, 178], [1243, 114], [2979, 172], [2989, 168], [3123, 123]], "atoms_Å": "Ge 0.000 0.000 0.000; C -3.624 -1.011 0.882; C -2.493 -0.079 1.287; N -1.182 -0.687 1.235; C -0.930 -1.639 2.287; H -3.478 -1.368 -0.139; H -3.679 -1.881 1.539; H -4.586 -0.496 0.934; H -2.683 0.302 2.302; H -2.494 0.792 0.621; H 0.136 -1.850 2.363; H -1.258 -1.229 3.251; H -1.453 -2.594 2.147; C 3.690 -1.118 0.271; C 2.525 -1.005 -0.701; N 1.244 -1.353 -0.128; C 1.064 -2.764 0.103; H 3.802 -2.139 0.641; H 3.535 -0.462 1.130; H 4.627 -0.837 -0.215; H 2.468 0.027 -1.069; H 2.722 -1.639 -1.578; H 1.397 -3.333 -0.774; H 0.012 -2.992 0.266; H 1.628 -3.141 0.967"}}], "notes_on_the_results": {"remarks": ["The dimer is bridged by 2 NEtMe."]}, "run_times": ["search over shapes, conformers and spins, with the learned potential OrbMol-v2, 2 runs (25 to 50 atoms): 231 to 2,144 s each on 4 vCPUs (AMD EPYC).", "PBE0-D3(BJ) relaxations and vibrations, in the DFT code (50 atoms): 812 s on 32 vCPUs (AMD EPYC).", "single points in four functionals, with PBE0's charges and bond orders, in the DFT code (50 atoms): 583 s on 32 vCPUs (Intel Xeon).", "PBE0-D3(BJ) relaxations and vibrations, in the DFT code (25 atoms): 435 s on 8 vCPUs (AMD EPYC).", "single points in four functionals, with PBE0's charges and bond orders, in the DFT code (25 atoms): 202 s on 8 vCPUs (AMD EPYC)."]}